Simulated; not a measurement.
{"formula": "KCu4As2", "space_group": "R-3m", "property": "optical response and colour of a metal", "method": {"name": "r²SCAN", "program": "dft", "known_error": "In our tests on 21 metals, its reflectance near 633 nm missed the measured one by 4 percentage points in the median, but by 19 to 28 in copper, TiN and AuAl₂, and in an earlier test by 38 in VN."}, "notes": ["The spectrum is that of independent particles, without local fields or spin–orbit coupling. The free electrons' damping isn't calculated, but taken as 0.1 eV. The transitions between bands are smeared by 0.1 eV, and their lifetimes, which would smooth peaks and dips, are left out.", "A reflectance is a flat surface's at normal incidence, and the colour is that of its mirror reflection in daylight. They and ε are means over polarisations. The film is free-standing and has that mean ε, and the sunlight is AM1.5G. The sphere is far smaller than the wavelength, and a value for a range is a mean over photon energy.", "r²SCAN puts the filled d bands of Cu too high, so any transitions from them begin too low, in a true metal by some tenths of an eV.", "The lowest plasmon is taken as the first energy at which ε₁ rises through zero with an ε₂ under 2, or under 5 if that zero is sharp. The strongest peak of energy loss can lie far higher."], "structure": {"cell": {"a": 4.086, "c": 25.89}, "sites": [["K", "3a", 0, 0, 0], ["Cu", "6c", 0, 0, 0.1455], ["Cu", "6c", 0, 0, 0.4467], ["As", "6c", 0, 0, 0.2409]], "relaxed_in": "r²SCAN", "starting_structure": "a calculated one from the Materials Project"}, "values": {"unscreened_plasma_energy_of_free_electrons_eV": 4.0, "least_unscreened_plasma_energy_over_polarisations_eV": 0.39, "polarisation_of_plasmon_and_onset": "across c", "lowest_plasmon_eV": 1.48, "interband_onset_eV": null, "width_of_clear_window_above_plasmon_eV": 0.0, "reflectance_percent": {"450 nm": 43, "550 nm": 39, "633 nm": 38, "650 nm": 38}, "permittivity_at_633_nm": {"ε1": 7.6, "ε2": 8.5}, "interband_ε2": {"0.5 eV": 12, "0.75 eV": 10, "1 eV": 5.3, "1.25 eV": 3.0, "1.5 eV": 2.1, "2 eV": 8.0, "3 eV": 11, "5 eV": 6.9}, "colour_CIELAB": {"L*": 69, "a*": -4, "b*": -5, "C*": 6}, "sunlight_absorbed_by_an_opaque_piece_percent": 55, "daylight_through_a_10_nm_film_percent": 38, "width_of_hyperbolic_range_eV": 1.02, "absorption_of_a_small_sphere_in_water_um2_per_um3": {"400 to 700 nm": 14, "700 to 1350 nm": 9.8}, "mean_interband_ε2_from_800_to_2500_nm": 6.1}, "ground_state": {"method": "r²SCAN", "program": "dft", "energy_above_hull_meV_per_atom": 0, "magnetic_order": "none"}, "notes_on_the_results": {"notes": ["The free electrons' plasma energy is 4.00 eV (4.9 across c and 0.4 along c). The plasmon is given for light polarised across c, where the crystal conducts best. With the transitions between bands, the lowest plasmon lies at 1.48 eV, where that polarisation's ε₁ rises through zero and ε₂, with the free electrons' part, is 3.5. With such a loss a zero counts only if its width is under a fifth of its energy, and this one's width is 0.25 eV, which depends on the assumed damping. By axis, the lowest plasmons are: 1.48 eV across c and none under 8 eV (a zero at 5.43 eV is too damped) along c.", "Up to 8 eV, the mean ε₂ of the transitions between bands has local peaks of 15 at 2.5 eV and 8.1 at 4.7 eV. For light polarised across c, the ε₂ of the transitions between bands is already over 1 at 0.3 eV, the lowest energy that is looked at, so no onset is given. It is over 1 at the plasmon, so no clear window, in which it would stay under 1, opens there.", "At 633 nm, depending on the polarisation, it reflects 39% across c and 35% along c, a contrast of 5 points by the unrounded values.", "Between 0.5 and 5 eV, a small sphere of it in water absorbs with its most prominent peak at 1.37 eV, where its cross-section for each volume is 24 μm² per μm³ and ε is −2.9 + 4.1i for the polarisation that absorbs most. By 5 eV that cross-section has risen further, to 60. The sphere's plasmon needs ε₁ near −3.5 and a small ε₂.", "From 0.3 eV, the lowest energy that is looked at, to 1.32 eV the crystal is hyperbolic: ε₁ is negative for one polarisation and positive for another, and in both larger in size than ε₂. The loss matters least at 0.52 eV, where ε is −77 + 32i across c and 13 + 3.0i along c. Its upper end is set by the negative ε₁, and just beyond it ε is −4.1 + 4.2i across c."]}, "run_times": {"this_property": ["r²SCAN single point with independent-particle optics (7 atoms, 578 k-points, 38 empty bands): 41 min on 4 vCPUs (AMD EPYC)."]}}